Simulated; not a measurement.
{"formula": "Rb2KHoF6", "space_group": "Fm-3m", "property": "Bader charges", "method": {"name": "r²SCAN, with Bader's analysis of the density", "program": "our DFT code", "known_error": "In our tests on ten compounds of lanthanides with 4f in the core, our DFT code's charge on the lanthanide was 0.03 to 0.08 e higher than VASP's, and no other element's differed by more."}, "notes": ["A Bader charge is not an oxidation state: in a salt it's usually smaller, and in an alloy it also counts how the atoms share the space.", "Our own script averages the atoms' charges, and gives any maximum of the density on a bond between two like atoms of a non-metal or metalloid to those atoms.", "The remaining notes are on the crystal's structure and ground state.", "Ho is calculated as trivalent, with its 4f electrons held in the core, so their moment and levels are left out. Its PAW file is pslibrary's, regenerated with an added f projector that was set by agreement with VASP.", "The gap in r²SCAN is usually too narrow, but the 4f levels that are left out, above all Pr's and Tb's, can really lie inside a wide gap, and make the real one narrower still."], "structure": {"cell": {"a": 9.293}, "sites": [["Rb", "8c", 0.25, 0.25, 0.25], ["K", "4a", 0, 0, 0], ["Ho", "4b", 0.5, 0.5, 0.5], ["F", "24e", 0.2694, 0, 0]], "relaxed_in": "r²SCAN", "starting_structure": "a calculated one from the Open Quantum Materials Database"}, "values": {"mean_charges_e": {"Rb": 0.92, "K": 0.88, "Ho": 2.32, "F": -0.84}, "mean_basin_volumes_Å3": {"Rb": 29.5, "K": 17.6, "Ho": 12.6, "F": 18.5}}, "ground_state": {"method": "r²SCAN", "program": "our DFT code", "energy_above_hull_meV_per_atom": 29, "magnetic_order_without_4f_moments": "none"}, "notes_on_the_results": {"notes": ["The remaining notes are on the crystal's structure and ground state.", "The crystal lies 29 meV per atom above another structure of this formula, one built by analogy with a form of Rb₂KYF₆, in space group P2_1/c."]}, "run_times": {"this_property": ["Our DFT code, r²SCAN single point with Bader charges (10 atoms, 6×6×6 k-mesh): 8 s on 4 vCPUs (AMD EPYC)."]}}